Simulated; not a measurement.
{"formula": "Rb3CeBi2Se6", "space_group": "C2/m", "property": "effective masses", "method": {"name": "r²SCAN+rVV10 without spin–orbit coupling or phonons, as the bare bands' conductivity masses, averaged over each edge's carriers at 300 K", "program": "The DFT code and BoltzTraP2 26.3.1", "known_error": "We have no test on magnets or on bands as narrow as its holes', whose masses depend strongly on the functional, and whose real carriers often hop as small polarons."}, "notes": ["A carrier's mass is the harmonic mean over directions.", "The distance to the next band is the least at one k-point, among the states within 0.1 eV of the edge.", "A density-of-states mass is that of one band with both spins which would hold as many carriers.", "The moments are held in their order, which a real crystal may have lost at 300 K. Another order, even of nearly the same energy, can halve or double a heavy mass.", "Values are capped at 50 mₑ. A heavier mass is only rough, and the interpolation's noise can make it far too light.", "Coordinates of k are in the reciprocal axes of the conventional cell.", "The remaining notes are on the crystal's structure and ground state.", "r²SCAN leaves the 4f electron of trivalent Ce at the Fermi level, which can make an insulator a metal. A partly filled 4f shell has several states in r²SCAN, and a calculation can end in one that is up to 0.1 eV per atom above the lowest.", "The ground state's two gaps alone don't show whether spin–orbit coupling has inverted the bands.", "With spin–orbit coupling a gap in r²SCAN+rVV10 is usually too narrow, unless the bands are inverted, so it needn't be nearer the real one than the gap without.", "r²SCAN+rVV10 can choose the wrong magnetic order, or give one to a crystal that really has none."], "caution": "Some of these results are doubtful; see the notes after them.", "structure": {"cell": {"a": 7.492, "b": 12.98, "c": 8.296, "beta": 107.52}, "sites": [["Rb", "2a", 0, 0, 0], ["Rb", "4g", 0, 0.3333, 0], ["Ce", "2d", 0, 0.5, 0.5], ["Bi", "4h", 0, 0.1667, 0.5], ["Se", "4i", 0.2317, 0, 0.7045], ["Se", "8j", 0.2364, 0.3318, 0.7045]], "relaxed_in": "r²SCAN+rVV10", "starting_structure": "a calculated one from the Alexandria database"}, "values": {"electron_mass_mₑ": 0.94, "electron_masses_by_direction_mₑ": {"along a": 0.62, "along b": 0.67, "normal to the ab plane": 11}, "electron_density_of_states_mass_mₑ": 1.2, "effective_density_of_conduction_states_at_300_K_per_cm3": 3.5e+19, "conduction_bottom_at": "zone-boundary point k = (0, 0, 0.5)", "distance_to_the_next_conduction_band_of_its_spin_eV": 0.13, "distance_to_the_conduction_bottom_of_the_other_spin_eV": 0.0, "hole_mass_mₑ": "over 50", "hole_masses_by_direction_mₑ": {"at 12° from a": "over 50", "along b": "over 50", "at 12° from the normal to the ab plane": "over 50"}, "hole_density_of_states_mass_mₑ": 21, "effective_density_of_valence_states_at_300_K_per_cm3": 2.3e+21, "valence_top_at": "zone-boundary point k = (0, 1, 0)", "distance_to_the_next_valence_band_of_its_spin_eV": 1.4, "distance_to_the_valence_top_of_the_other_spin_eV": 1.4}, "ground_state": {"method": "r²SCAN+rVV10", "program": "dft", "energy_above_hull_meV_per_atom": 0, "magnetic_order": "ferromagnetic", "kind_of_order_is_decided_in_this_method": false}, "notes_on_the_results": {"notes": ["Spin–orbit coupling, which is left out, takes much of r²SCAN+rVV10's gap, so the real masses may be far from these, and even several times lighter.", "The valence band comes within 0.02 eV of its top at the zone-boundary point k = (0, 0, 0.5) too.", "Holes, whose edge lies at the zone-boundary point k = (0, 1, 0): 3900 mₑ at 12° from a, 4000 along b and 8700 at 12° from the normal to the ab plane, with a harmonic mean of 4800. Their band comes within 0.02 eV of that edge at the zone-boundary point k = (0, 0, 0.5), where the gap counts as direct. Their density-of-states mass, that of one band with both spins which would hold as many carriers as all their valleys do, is 20.6 mₑ. At the edge's own wavevector, the next band of its spin lies 1.44 eV lower. Among the states within 0.1 eV of the edge, that vertical distance falls to about 1.40 eV. The other spin's edge lies about 1.40 eV lower.", "The gap of these bands, 0.95 eV, is well under HSE06's, 2.64, so their edges may be other states than the real ones, or have other shapes.", "The conduction band may be cerium's 4f, which r²SCAN misplaces.", "The remaining notes are on the crystal's structure and ground state.", "The magnetic order is undecided, since the lowest states are too close to rank with confidence. The spins lie 7.5 Å or more apart and hardly couple, so they would be paramagnetic at all but the lowest temperatures.", "Beside the open 4f shell of trivalent Ce, the gap in r²SCAN+rVV10 usually opens at the 4f levels, and one of this size was typically a third of HSE06's in our tests."]}, "run_times": {"this_property": ["r²SCAN+rVV10 single point with band energies, 5 runs (12 atoms, 100 k-points, spin-polarised): from 2.4 min to 13 min (both of those: bands at 55 k-points) on 16 vCPUs, summing to 38 min.", "r²SCAN+rVV10 single point with band energies, 4 runs (12 atoms, 100 k-points, spin-polarised): from 4.3 min (bands at 252 k-points) to 7.2 min (bands at 320 k-points) on 32 vCPUs (Intel Xeon), summing to 21 min.", "BoltzTraP2, band interpolation and Boltzmann transport (12 atoms, 7 bands, 548 irreducible k-points): 4 s on 4 vCPUs (AMD EPYC).", "Together these used 22 vCPU-hours."]}}